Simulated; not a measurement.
{"formula": "YPd2Ga", "space_group": "Pnma", "property": "vacancy", "of": {"defect": "Y vacancy", "charge": 0}, "method": {"name": "r²SCAN supercell, relaxed in a fixed cell", "program": "dft", "known_error": "In 25 pure metals the vacancy's energy was 0.3 eV from the measured one on average and up to 1.1 eV off; no alloy or metallic compound was checked, and of magnetic compounds only two oxides, whose O vacancies were 0.3 and 0.9 eV too high."}, "notes": ["It is in a supercell of 64 atoms that repeats every 11.1 Å.", "In the compound the chemical potential of Y is at most its element's, and wherever it is lower, the vacancy costs less by as much."], "structure": {"cell": {"a": 7.377, "b": 7.095, "c": 5.565}, "sites": [["Y", "4c", 0.0303, 0.25, 0.1434], ["Pd", "8d", 0.181, 0.0522, 0.5908], ["Ga", "4c", 0.3827, 0.25, 0.8582]], "relaxed_in": "r²SCAN", "starting_structure": "a calculated one from the Materials Project"}, "values": {"formation_energy_with_its_atom_put_in_its_element_eV": 3.56, "the_same_with_no_atom_moved_eV": 3.89, "element_as": "hcp Y (space group P6_3/mmc, ferromagnetic in r²SCAN, unlike the real metal; the moments lower that metal by about 40 meV per Y atom)", "change_of_net_moment_muB": 0.0}, "ground_state": {"method": "r²SCAN", "program": "dft", "energy_above_hull_meV_per_atom": 0, "magnetic_order": "none"}, "notes_on_the_results": {"notes": ["Relaxing moves the nearest atoms: 3 Ga by 0.20 Å inwards on average; 10 Pd by between 0.03 Å inwards and 0.14 Å outwards.", "A learned potential (PET-OMat) gave DFT its first guess. It also pushed the atoms around this vacancy to look for other minima, and the lowest that it reached in that way led DFT to a higher form. Also relaxed: the same site from a pushed guess, 0.15 eV higher (its largest move is Ga's 2.48 Å and its shortest new contact is Ga–Pd at 2.98 Å)."]}, "run_times": {"this_property": ["The learned potential PET-OMat, relaxations of a supercell with a vacancy (63 atoms, 1 defect position): 57 s on 16 vCPUs (AMD EPYC).", "r²SCAN relaxation in a fixed cell, 3 runs (16 k-points): from 54 s (63 atoms, 4 steps) to 55 s (64 atoms, 4 steps) on 16 vCPUs (AMD EPYC), summing to 2.7 min.", "r²SCAN single point, 8 runs: from 22 s (16 atoms, 576 k-points) to 4.0 min (63 atoms, 144 k-points) on 16 vCPUs (AMD EPYC), summing to 15 min.", "r²SCAN single point (16 atoms, 64 k-points): 13 s on 4 vCPUs (AMD EPYC).", "Together these used 5.1 vCPU-hours.", "Its runs, timed or not, include those on the perfect crystal, but not any shared ones behind its element's energy."]}}